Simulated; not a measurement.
{"material": "amorphous La₄₁Ti₄₀Ta₁₉ oxide", "family": "optical oxide films and glasses", "design": {"base": "La", "second": "Ta", "second_percent": 19, "third": "Ti", "third_percent": 40, "fourth": null, "fourth_percent": 0}, "nominal_atomic_percent": {"La": 14.19, "O": 65.4, "Ta": 6.57, "Ti": 13.84}, "method": "The learned potential PET-MAD-S 1.6 cooled 6 melts of about 101 atoms (starting temperature 3500 to 4200 K) at 78 to 91 K/ps, with its pressure corrected to DFT's, to 45% of their starting temperature, and then to 300 K in a few ps. r²SCAN+rVV10 then relaxed each glass's atoms and volume at 0 K. Springs kept the hot anions from pairing. So fast a quench leaves more disorder than a real glass has, and the composition may really crystallise or unmix. VASP then calculated the cells in r²SCAN+rVV10 at one k-point, without spin. A cell counts as relaxed if no force is over 0.15 eV/Å. A learned potential proposes how the ions follow a strain or a field, and directions in which it slides are pinned. That can leave one cell's modulus a fifth too high. The moduli are Voigt's averages, an upper bound. Neighbours are counted within 1.32 times the cation's usual distance to its three nearest anions, and their means are over the cations. The mean bond length averages each kind of bond's median. The formation energy is from the elements' crystals and molecules, whose runs had their own cutoff and k-meshes, with no correction. The electrons' responses are plain r²SCAN's. The spectrum is of independent electrons on a finer mesh, with the empty bands raised by HSE06's shift. Tauc's line is fitted where α is 30,000 to 200,000 per cm, and no gap is given where it ends well below the cells' lowest transitions. The index is at 633 nm, from ε∞ in a finite field, with that spectrum's dispersion.", "check_against_measurements": {"summary": "Against measurements on dense films and bulk glasses of oxides and oxynitrides, this method's mean error, and its root-mean-square error in a change, were: density 1% low and 5% (45 cases); Young's modulus 18% low and 21% (29 cases); index 1% high and 3% (34 cases); dielectric constant κ 3% low and 37% (76 cases); Tauc gap 13% low and 23% (31 cases, and 1 with no value). Over amorphous materials of all sorts, they were 1% high and 2% for 50 bond lengths, and 1% high and 13% for 53 coordination numbers. No formation energy or thermal conductivity was compared.", "properties": {"density": {"bar": "met", "least_change_taken_as_resolved": "12%"}, "Young's modulus": {"bar": "missed, with an error in a change of 21% (23% among films), against a bar of 11% and 64% for predicting no change", "least_change_taken_as_resolved": "26%"}, "refractive index": {"bar": "missed, with an error in a change of 4.1% among films, against a bar of 3.5% and 19% for predicting no change", "least_change_taken_as_resolved": "7%"}, "dielectric constant κ": {"bar": "missed, with an error in a change of 37% (45% among films), against a bar of 15% and 90% for predicting no change", "least_change_taken_as_resolved": "57%"}, "Tauc gap": {"bar": "missed, with an error in a change of 23%, against a bar of 9% and 39% for predicting no change", "least_change_taken_as_resolved": "26%"}, "mean bond length": {"bar": "missed, with an error in a change of 2.7% among films, against a bar of 2% and 22% for predicting no change", "least_change_taken_as_resolved": "4%"}, "mean coordination number": {"bar": "missed, with an error in a change of 13% (15% among films), against a bar of 10% and 69% for predicting no change", "least_change_taken_as_resolved": "17%"}}}, "known_limit": "In the comparison with measurements, five of nine films with much La or Zr had a calculated κ of 1.6 to 1.8 times the measured one, though two of LaLuO₃ had a third too little. So a rise in κ that comes from adding either may not be real.", "density_g_per_cm3": {"mean": 5.896, "standard_error": 0.053, "cells": 6}, "youngs_modulus_gpa": {"mean": 96.72, "standard_error": 3.864, "cells": 5}, "refractive_index": {"mean": 2.15, "standard_error": 0.018, "cells": 4}, "static_dielectric_constant": {"mean": 22.482, "standard_error": 1.194, "cells": 4}, "tauc_gap_ev": {"mean": 4.579, "standard_error": 0.053, "cells": 4}, "mean_coordination": {"mean": 6.424, "standard_error": 0.079, "cells": 6}, "mean_bond_length_angstrom": {"mean": 2.227, "standard_error": 0.003, "cells": 6}, "formation_energy_ev_per_atom": {"mean": -3.5, "standard_error": 0.006, "cells": 6}, "reuss_lower_bound_on_youngs_modulus_gpa": 83.548, "neighbours": {"La": {"O": {"number": 7.849, "median_distance_angstrom": 2.522}}, "O": {"La": {"number": 1.7, "median_distance_angstrom": 2.522}, "Ta": {"number": 0.589, "median_distance_angstrom": 1.97}, "Ti": {"number": 1.108, "median_distance_angstrom": 1.911}}, "Ta": {"O": {"number": 5.85, "median_distance_angstrom": 1.97}}, "Ti": {"O": {"number": 5.238, "median_distance_angstrom": 1.911}}}, "spectrum": {"note": "Near and below the gap it includes the defect states that so fast a quench leaves.", "photon_energy_ev": [3.6, 4.1, 4.6, 5.1, 5.6, 6.1, 6.6, 7.1, 7.6], "epsilon_2": [0.0, 0.0, 0.059, 0.713, 2.312, 3.814, 4.637, 5.202, 5.322]}, "notes_on_the_results": {"remarks": ["Cell 6 gave no elastic constants. They came out unstable, which this method's noise can cause.", "HSE06's highest filled and lowest empty levels at Γ, which may be a defect's, lie 4.42, 4.32, 4.74, 4.46 eV apart in the cells. It puts the six levels on each side of the gap 1.19 eV further apart, on average, than r²SCAN does.", "Tauc's line is fitted to the cells' mean r²SCAN spectrum of independent electrons, raised by that much, where α is 30,000 to 200,000 cm⁻¹. α first reaches 10,000 cm⁻¹ at 4.75 eV and 100,000 cm⁻¹ at 5.25 eV.", "The cells' own indices are 2.111, 2.180, 2.127, 2.181, and those cells' mean density is 5.926 g/cm³."]}, "run_times": ["melt and quench on the learned potential PET-MAD-S 1.6 (with VASP's single points, to correct its pressure), 6 runs (98 to 104 atoms): 7,317 to 10,290 s each on 4 vCPUs (AMD EPYC, Intel Xeon).", "r²SCAN+rVV10 relaxation in VASP, 6 runs (98 to 104 atoms): 568 to 9,259 s each on 16 vCPUs (AMD EPYC, Intel Xeon).", "r²SCAN response to a field in VASP, 4 runs (98 to 104 atoms): 1,686 to 4,693 s each on 16 vCPUs (AMD EPYC, Intel Xeon).", "r²SCAN+rVV10 force constants in VASP, 4 runs (98 to 104 atoms): 708 to 1,603 s each on 16 vCPUs (AMD EPYC, Intel Xeon).", "r²SCAN+rVV10 elastic constants in VASP, 5 runs (98 to 104 atoms): 1,871 to 4,397 s each on 16 vCPUs (AMD EPYC, Intel Xeon).", "HSE06 levels in VASP, 4 runs (98 to 104 atoms): 436 to 779 s each on 16 vCPUs (AMD EPYC).", "r²SCAN optical spectrum in VASP, 4 runs (98 to 104 atoms): 1,049 to 1,551 s each on 16 vCPUs (AMD EPYC, Intel Xeon).", "r²SCAN+rVV10 elastic constants in VASP, with no result: 2,099 s on 16 vCPUs (AMD EPYC)."]}